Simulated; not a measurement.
{"formula": "LiO2", "space_group": "P2_1/c", "property": "magnetic ground state among collinear orders", "method": {"name": "r²SCAN", "program": "dft", "known_error": "On oxides and halides that come out as metals without a U in our tests, it told rightly whether a magnet has a net moment or is an antiferromagnet in 25 of 44, and gave moments to 32 of 38 that have no magnetic order."}, "notes": ["The moments are spins alone, and a site's is that within a sphere whose radius is about 0.4 of its atom's shortest bond.", "A label such as O1 counts that element's sites, in the structure's order.", "r²SCAN can give a metal moments that are too large, or that the real one lacks, and can choose the wrong order."], "caution": "Some of these results are doubtful; see the notes after them.", "structure": {"cell": {"a": 4.551, "b": 4.819, "c": 6.295, "beta": 114.96}, "sites": [["Li", "4e", 0.2154, 0.1868, 0.2039], ["O", "4e", 0.0945, 0.723, 0.6546], ["O", "4e", 0.3243, 0.5875, 0.2008]], "relaxed_in": "r²SCAN", "starting_structure": "a guess, made by putting other elements into another crystal's structure, and relaxing or resizing it with learned potentials"}, "values": {"magnetic_order": "ferromagnetic", "kind_of_order_is_decided_in_this_method": false, "net_moment_μB_per_formula_unit": 1.0, "magnetisation_T": 0.37, "site_moments_μB": {"O1": 0.3, "O2": 0.34}, "spin_polarisation_at_fermi_level_percent": -100, "whole_band_gap_of_the_insulating_spin_eV": 5.48, "list_of_orders": [{"order": "parallel spins", "energy_meV_per_magnetic_atom": 0}, {"order": "spins opposed in none of the O1–O1 pairs at 2.78 Å, all of the O2–O2 pairs at 2.81 Å and none of the O1–O2 pairs at 2.85 Å", "energy_meV_per_magnetic_atom": 2.1}, {"order": "spins opposed in none of the O1–O1 pairs at 2.78 Å, none of the O2–O2 pairs at 2.81 Å and half of the O1–O2 pairs at 2.85 Å", "energy_meV_per_magnetic_atom": 2.6}]}, "ground_state": {"method": "r²SCAN", "program": "dft", "energy_above_hull_meV_per_atom": 78}, "notes_on_the_results": {"notes": ["By their coarse meshes of k-points, the list's energies can be several meV off.", "The polarisation is averaged over about 0.1 eV, and is negative since it favours the minority spin.", "The crystal's relaxation moved far from the starting structure.", "Another structure of this formula, one from the Materials Project in space group Pnnm, lies 38 meV per atom below the crystal.", "The magnetic order is undecided, since the lowest states are too close to rank with confidence. One of them has opposed spins and no net moment, and the values are for another.", "This is the lowest state found from 17 collinear starts. The list's distances and energies, per O, are from rougher runs with fewer k-points, on the structure relaxed from parallel spins. With the full k-points, and relaxed only where that promised a gain, the best other state lies 2.1 meV per O higher. The gap depends on the order: in r²SCAN and on the same k-points, another state, with opposed spins and no net moment, has a gap of 0.31 eV. The list leaves out further states, from +3.5 up.", "It is a half-metal, with its gap in the majority spin. The crystal's O₂ or O₃ groups have unpaired electrons, which r²SCAN spreads into a band. The superoxides of K, Rb and Cs are really insulators (Kováčik et al., 2012, arXiv:1206.1423), and this crystal may well be one too."]}}